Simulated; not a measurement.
{"material": "amorphous TiO₂", "defect": "interstitial Ag", "method": "These results are calculated by density functional theory, in the hybrid HSE06 unless a key names another functional. The film is modelled by 6 periodic cells, with no surface, which were chosen from 8 for a low energy and a wide gap. First the learned potential PET-MAD-S 1.6 quenched them from the melt at about 50 K/ps, with springs to keep hot anions from pairing. r²SCAN then aged each by keeping whichever of over 100 local disturbances lowered it, and r²SCAN+rVV10 relaxed it to zero stress. Plain r²SCAN then relaxed its atoms once more. Each site is a random hollow of a cell. The film only relaxes about the defect, and isn't melted or annealed with it, so an impurity that was there during growth may be bonded otherwise. The search can move the defect by a bond or more, and to another place at each charge. Our plane-wave PAW DFT code relaxed each charge at fixed volume and spin, first in r²SCAN (500 eV) from distorted starts and from the neighbouring charges' structures, and then in HSE06 (450 eV) from the best of those, and at some sites also from the bond that two holes make in the cell with nothing added, at Γ. Spin–orbit coupling and zero-point motion are left out. Charged cells have Kumagai and Oba's correction, and vertical levels that of Gake et al., both in our own code, with the film's dielectric constants from perturbation theory in r²SCAN, at Γ in one to three of its cells. A carrier that is trapped away from the defect gets a point charge of its own, even in a neutral cell. Where such a neutral has one pair and no spin, the defect's point charge is shifted by the dipole of the ions' moves. With a distant carrier the correction is rough, and can be off by more than the error stated below.", "known_error": "In our tests, mostly on vacancies, H and main-group guests in oxides and nitrides, a site's thermodynamic level in HSE06 moved by 0.05 eV in VASP at the same structures (root mean square), by 0.2 in a cell four times as large, and by 0.2 with 60% more starts, which moved a mean of six sites by 0.1. Most hardly moved, and a few by 1 eV or more. Those starts moved HSE06's vertical levels by 0.4 eV, and formation energies in both HSE06 and r²SCAN by 0.2, apart from two sites in Si₃N₄. Where we compared them, HSE06's gaps of such cells lay from about 1.5 eV under measured ones (SiO₂ and AlN) to about 1 over (Nb₂O₅), so whether a level near an edge is in a real film's gap isn't settled.", "check_against_measurements": "In HSE06, eleven vertical levels in amorphous oxides were 0.9 eV from measured absorption, photoemission and detrapping energies (root mean square), which misses our bar of 0.6, though an absorption also has the attraction that these leave out. The error in a change was 1.2 eV, against 2.1 for predicting none. HSE06's thermodynamic levels in two silicate glasses failed against redox potentials in melts: under 80% of pairs were in order, and changes were worse than predicting none. A melt compensates each charge and these cells don't, and the errors follow the defect's charge, by about 1 eV for each unit.", "definitions": "A level is the Fermi level at which two relaxed charges are equal in energy, whatever barrier lies between them. A vertical level keeps the atoms of its first charge, and has no attraction between electron and hole. Each method's edges are its own highest filled and lowest empty levels of the same cell with nothing added. They can be tail states, and they and the film's own traps can lie on the miscoordinated atoms that a fast quench leaves. U is the level at which a charge gains an electron less that at which it loses one. It is given only at sites where every carrier is on or beside the defect, and the spin on the Ag changes in both steps with no bond between anions made or broken, so its mean needn't be the difference of the mean levels. A carrier counts as spread if under about half of it lies in a sphere of 15 atoms' volume. So small a cell can't hold a shallow, hydrogen-like state. A state with no unpaired electron is spin-restricted. Some vertical levels' final states were also tried with two unpaired electrons, of parallel or opposed spins, and the lowest that is on or beside the defect counts. Each method has its own state of each charge, which is the lowest that it found before any correction, except that one with a spread carrier has to be 0.7 eV lower to count, and one with a carrier trapped elsewhere 0.5 eV. Charges that weren't tried can be lower, as the film itself can trap further carriers. A bond is any contact within 0.45 Å of the covalent radii's sum that no third atom bridges at over 80°. But two cations, or two anions, that have two N or O neighbours in common count as bonded only if they share a filled orbital near the gap. Formation energies have the Fermi level at the method's own valence edge, and exchange atoms with fcc Ag. They leave out what the glass itself gained, where undoing the defect shows a gain. If the Ag held all the change, its formal valence would be the charge. An atom's spin or share is that in its Voronoi cell. Where a state lists contacts between the film's cations, two that have an N or O neighbour in common appear only if they share a filled orbital near the gap. A real bond can be missing from that list.", "charges_tried": ["+3", "+2", "+1", "0", "−1"], "site": "5 of 6", "place_angstrom": [9.16, 10.36, 7.46], "the_host_cells_atoms_by_number_of_bonds_in_r2scan": {"O": {"2": 16, "3": 49, "4": 7}, "Ti": {"5": 12, "6": 21, "7": 3}}, "structure_before_relaxing_made_from_the_r2scan_host": {"lattice_angstrom": [[10.598, 0.088, -0.123], [0.089, 10.547, -0.091], [-0.128, -0.089, 11.126]], "positions_angstrom": {"O1": [3.13, 9.48, 5.54], "O2": [3.75, 8.34, 9.42], "O3": [0.63, 1.91, 8.08], "O4": [7.34, 2.26, 3.4], "O5": [7.53, 2.37, 9.15], "O6": [6.27, 10.16, 5.37], "O7": [8.81, 9.53, 0.02], "O8": [8.12, 7.13, 4.63], "O9": [8.92, 0.26, 5.01], "O10": [9.63, 1.46, 10.42], "O11": [5.44, 4.07, 9.72], "O12": [1.95, 5.38, 2.14], "O13": [6.67, 7.08, 6.96], "O14": [5.39, 8.2, 3.67], "O15": [3.64, 4.04, 0.66], "O16": [0.79, 0.66, 3.8], "O17": [9.02, 5.43, 6.49], "O18": [6.1, 1.52, 6.97], "O19": [10.34, 7.64, 5.94], "O20": [7.91, 5.31, 10.35], "O21": [2.17, 3.1, 3.22], "O22": [5.11, 6.12, 11.08], "O23": [2.23, 6.89, 5.01], "O24": [5.13, 3.42, 3.04], "O25": [3.52, 4.98, 4.67], "O26": [7.21, 5.79, 2.03], "O27": [8.35, 9.03, 6.47], "O28": [0.64, 10.0, 6.58], "O29": [6.01, 10.56, 2.42], "O30": [3.5, 0.93, 7.66], "O31": [9.66, 4.08, 8.82], "O32": [0.9, 4.98, 6.38], "O33": [2.56, 6.31, 10.87], "O34": [4.18, 6.16, 2.51], "O35": [1.37, 2.35, 0.89], "O36": [4.38, 1.67, 1.07], "O37": [5.25, 1.43, 9.38], "O38": [9.12, 7.21, 8.45], "O39": [0.69, 5.95, 9.11], "O40": [3.6, 5.98, 8.48], "O41": [7.16, 1.04, 0.64], "O42": [3.0, 0.09, 2.86], "O43": [9.89, 7.13, 0.0], "O44": [0.43, 8.78, 4.14], "O45": [6.05, 5.76, 4.3], "O46": [0.76, 10.27, 1.14], "O47": [2.78, 3.23, 9.5], "O48": [1.81, 7.35, 7.38], "O49": [5.58, 9.85, 10.35], "O50": [8.08, 4.43, 4.51], "O51": [7.53, 10.13, 8.44], "O52": [6.28, 7.63, 9.26], "O53": [3.29, 3.84, 7.0], "O54": [4.33, 6.8, 6.23], "O55": [10.52, 4.6, 0.42], "O56": [8.95, 1.49, 7.19], "O57": [2.75, 0.55, 10.2], "O58": [6.61, 8.27, 1.22], "O59": [4.0, 8.55, 0.94], "O60": [9.91, 2.73, 2.27], "O61": [2.97, 8.24, 3.13], "O62": [1.12, 8.0, 1.58], "O63": [0.93, 8.61, 9.83], "O64": [8.27, 8.79, 3.0], "O65": [1.73, 1.91, 5.9], "O66": [6.5, 4.29, 7.0], "O67": [9.08, 0.44, 2.24], "O68": [4.9, 9.3, 7.54], "O69": [9.97, 2.68, 5.0], "O70": [6.81, 3.5, 1.24], "O71": [4.1, 1.34, 4.84], "O72": [-0.13, 4.94, 3.57], "Ti73": [7.53, 0.26, 6.55], "Ti74": [-0.62, 4.42, 5.19], "Ti75": [2.81, 5.58, 6.51], "Ti76": [0.62, 4.04, 2.14], "Ti77": [2.39, 1.54, 4.17], "Ti78": [2.83, 2.16, 11.14], "Ti79": [10.36, 1.41, 0.96], "Ti80": [6.63, 4.93, 0.08], "Ti81": [4.56, 0.14, 6.1], "Ti82": [7.0, 7.32, 3.13], "Ti83": [5.91, 1.85, 1.92], "Ti84": [4.88, 7.5, 7.9], "Ti85": [9.0, 1.65, 3.63], "Ti86": [9.2, 8.66, 4.8], "Ti87": [9.77, 5.48, 10.18], "Ti88": [9.52, 2.36, 8.8], "Ti89": [4.16, 10.36, 9.14], "Ti90": [2.43, 2.4, 7.66], "Ti91": [1.58, 8.54, 5.8], "Ti92": [3.72, 4.79, 10.17], "Ti93": [6.8, 0.66, 9.95], "Ti94": [6.84, 4.29, 3.14], "Ti95": [7.78, 9.87, 1.47], "Ti96": [1.46, 9.57, 2.8], "Ti97": [2.67, 6.98, 1.54], "Ti98": [10.57, 8.75, 0.02], "Ti99": [10.46, 6.39, 7.28], "Ti100": [7.19, 5.58, 5.88], "Ti101": [4.5, 9.42, 2.48], "Ti102": [0.01, 1.09, 6.36], "Ti103": [2.07, 7.3, 9.3], "Ti104": [7.72, 8.19, 8.07], "Ti105": [3.97, 6.92, 4.31], "Ti106": [6.11, 2.94, 8.19], "Ti107": [3.55, 4.41, 2.94], "Ti108": [5.35, 7.99, 10.91], "Ag109": [9.16, 10.36, 7.46]}}, "gap_in_hse06_ev": 4.22, "gap_in_r2scan_ev": 2.98, "levels": [{"charges": "+3/+2", "above_valence_edge_in_hse06_ev": 1.95, "below_conduction_edge_in_hse06_ev": 2.27, "above_valence_edge_in_r2scan_ev": 0.81, "notes_on_hse06": ["Here a carrier lies mainly on the film's atoms beyond the defect's first neighbours at charge +3, in a trap that the film has anyway or that the defect made."]}, {"charges": "+2/+1", "above_valence_edge_in_hse06_ev": 1.26, "below_conduction_edge_in_hse06_ev": 2.95, "above_valence_edge_in_r2scan_ev": 0.76}, {"charges": "+1/0", "above_valence_edge_in_hse06_ev": 3.56, "below_conduction_edge_in_hse06_ev": 0.65, "above_valence_edge_in_r2scan_ev": 2.85, "notes_on_hse06": ["Here a carrier lies mainly on the film's atoms beyond the defect's first neighbours at charge 0, in a trap that the film has anyway or that the defect made."]}, {"charges": "0/−1", "above_valence_edge_in_hse06_ev": 3.73, "below_conduction_edge_in_hse06_ev": 0.49, "above_valence_edge_in_r2scan_ev": 3.07, "notes_on_hse06": ["Here a carrier lies mainly on the film's atoms beyond the defect's first neighbours at charge 0 and −1, in a trap that the film has anyway or that the defect made."]}, {"charges": "+3/+1", "above_valence_edge_in_hse06_ev": 1.61, "below_conduction_edge_in_hse06_ev": 2.61, "above_valence_edge_in_r2scan_ev": 0.79, "notes_on_hse06": ["Here a carrier lies mainly on the film's atoms beyond the defect's first neighbours at charge +3, in a trap that the film has anyway or that the defect made."]}], "vertical_levels": [{"from_charge": "+2", "to_charge": "+3", "above_valence_edge_in_hse06_ev": -0.25, "below_conduction_edge_in_hse06_ev": 4.47, "notes_on_hse06": ["Here it lies within the valence band."]}, {"from_charge": "+2", "to_charge": "+1", "above_valence_edge_in_hse06_ev": 2.27, "below_conduction_edge_in_hse06_ev": 1.94}, {"from_charge": "+1", "to_charge": "+2", "above_valence_edge_in_hse06_ev": 0.26, "below_conduction_edge_in_hse06_ev": 3.96}], "states_in_hse06": [{"charge": "+3", "unpaired_electrons": 0, "carriers": "some trapped elsewhere in the film", "lowest_of_the_charges_tried_at_fermi_levels": "below 1.61 eV", "formation_energy_in_r2scan_ev": -3.0, "correction_included_in_hse06_ev": 1.19, "bonds_of_the_added_Ag": "O at 2.17, O at 2.39, O at 2.41, O at 2.42, O at 2.50 Å", "new_bonds_between_anions": ["O23–O25 at 1.42 Å"], "trapped_pairs": [{"what": "two holes, in a new bond", "mainly_on": [{"atom": "O23", "from_the_added_atom_angstrom": 6.3, "bonds": "O at 1.42, Ti at 1.99, Ti at 2.08 Å"}, {"atom": "O25", "from_the_added_atom_angstrom": 7.3, "bonds": "O at 1.42, Ti at 1.99, Ti at 2.06, Ti at 2.40 Å"}]}], "other_minima": [{"uncorrected_energy_over_this_in_hse06_ev": 0.77, "unpaired_electrons": 2}, {"uncorrected_energy_over_this_in_hse06_ev": 1.19, "unpaired_electrons": 0, "carriers": "on or beside the defect"}], "unpaired_electrons_tried_in_either_method": [0, 2], "starts": {"HSE06": 5, "r²SCAN": 23}, "largest_force_ev_per_angstrom": 0.028, "relaxed_positions_of_atoms_that_moved_over_0.15_angstrom": {"O14": [5.52, 8.15, 3.61], "O23": [2.4, 6.24, 4.66], "O25": [3.24, 5.1, 4.71], "O28": [0.61, 10.09, 6.7], "O44": [0.54, 8.77, 4.25], "O61": [3.1, 8.18, 3.22], "O63": [0.97, 8.5, 9.98], "Ti91": [1.5, 8.73, 5.95], "Ti98": [10.59, 8.66, 0.18], "Ti102": [-0.05, 1.22, 6.29], "Ti105": [4.25, 6.85, 4.28], "Ti107": [3.54, 4.28, 2.47], "Ag109": [11.31, 10.54, 8.96]}}, {"charge": "+2", "unpaired_electrons": 1, "carriers": "on or beside the defect", "formation_energy_in_r2scan_ev": -2.19, "correction_included_in_hse06_ev": 0.81, "bonds_of_the_added_Ag": "O at 2.07, O at 2.10, O at 2.19, O at 2.25 Å", "atoms_with_most_spin": [{"atom": "Ag109", "spin": 0.5}, {"atom": "O3", "spin": 0.17, "from_the_added_atom_angstrom": 2.1, "bonds": "Ti at 1.95, Ti at 2.02, Ag at 2.10, Ti at 2.20 Å"}, {"atom": "O57", "spin": 0.1, "from_the_added_atom_angstrom": 2.2, "bonds": "Ti at 1.85, Ti at 1.97, Ag at 2.19 Å"}], "other_minima": [{"uncorrected_energy_over_this_in_hse06_ev": 1.67, "unpaired_electrons": 1, "carriers": "some trapped elsewhere in the film"}], "unpaired_electrons_tried_in_either_method": [1], "starts": {"HSE06": 3, "r²SCAN": 16}, "largest_force_ev_per_angstrom": 0.018, "relaxed_positions_of_atoms_that_moved_over_0.15_angstrom": {"O3": [0.74, 1.8, 8.16], "O10": [9.77, 1.34, 10.36], "O16": [0.81, 0.61, 3.99], "O18": [6.36, 1.71, 6.96], "Ti81": [4.41, 0.01, 6.07], "Ag109": [11.68, 10.51, 8.74]}}, {"charge": "+1", "unpaired_electrons": 0, "carriers": "on or beside the defect", "lowest_of_the_charges_tried_at_fermi_levels": "above 1.61 eV and below 3.56 eV", "formation_energy_in_r2scan_ev": -1.43, "correction_included_in_hse06_ev": 0.35, "bonds_of_the_added_Ag": "O at 2.15, O at 2.36, O at 2.37, O at 2.42 Å", "other_minima": [{"uncorrected_energy_over_this_in_hse06_ev": 0.08, "unpaired_electrons": 0}], "unpaired_electrons_tried_in_either_method": [0, 2], "starts": {"HSE06": 3, "r²SCAN": 13}, "largest_force_ev_per_angstrom": 0.018, "relaxed_positions_of_atoms_that_moved_over_0.15_angstrom": {"O18": [6.33, 1.7, 6.95], "O63": [0.95, 8.48, 9.97], "Ti81": [4.4, 0.02, 6.08], "Ti98": [10.54, 8.63, 0.14], "Ag109": [11.49, 10.43, 8.76]}}, {"charge": "0", "unpaired_electrons": 1, "carriers": "some trapped elsewhere in the film", "lowest_of_the_charges_tried_at_fermi_levels": "above 3.56 eV and below 3.73 eV", "formation_energy_in_r2scan_ev": 1.41, "correction_included_in_hse06_ev": 0.02, "bonds_of_the_added_Ag": "O at 2.16, O at 2.36, O at 2.38, O at 2.41 Å", "atoms_with_most_spin": [{"atom": "Ti75", "spin": 0.8, "from_the_added_atom_angstrom": 5.6, "bonds": "O at 1.96, O at 2.03, O at 2.05, O at 2.12, O at 2.13, O at 2.25, O at 2.25 Å"}], "other_minima": [{"uncorrected_energy_over_this_in_hse06_ev": 0.1, "unpaired_electrons": 1}], "unpaired_electrons_tried_in_either_method": [1], "starts": {"HSE06": 4, "r²SCAN": 17}, "largest_force_ev_per_angstrom": 0.022, "relaxed_positions_of_atoms_that_moved_over_0.15_angstrom": {"O18": [6.32, 1.7, 6.95], "O63": [0.96, 8.49, 9.98], "Ti81": [4.38, 0.01, 6.09], "Ti98": [10.55, 8.64, 0.15], "Ag109": [11.5, 10.44, 8.76]}}, {"charge": "−1", "unpaired_electrons": 2, "carriers": "some trapped elsewhere in the film", "lowest_of_the_charges_tried_at_fermi_levels": "above 3.73 eV", "formation_energy_in_r2scan_ev": 4.49, "correction_included_in_hse06_ev": -0.27, "bonds_of_the_added_Ag": "O at 2.16, O at 2.35, O at 2.38, O at 2.40 Å", "atoms_with_most_spin": [{"atom": "Ti108", "spin": 0.84, "from_the_added_atom_angstrom": 5.3, "bonds": "O at 1.95, O at 1.97, O at 2.00, O at 2.00, O at 2.01, O at 2.24 Å"}, {"atom": "Ti75", "spin": 0.8, "from_the_added_atom_angstrom": 5.6, "bonds": "O at 1.95, O at 2.02, O at 2.05, O at 2.11, O at 2.15, O at 2.25, O at 2.25 Å"}], "other_minima": [{"uncorrected_energy_over_this_in_hse06_ev": 0.47, "unpaired_electrons": 0}], "unpaired_electrons_tried_in_either_method": [0, 2], "starts": {"HSE06": 7, "r²SCAN": 23}, "largest_force_ev_per_angstrom": 0.018, "relaxed_positions_of_atoms_that_moved_over_0.15_angstrom": {"O7": [8.8, 9.41, 0.14], "O18": [6.37, 1.72, 6.92], "O58": [6.46, 8.35, 1.42], "O63": [0.93, 8.48, 10.0], "Ti81": [4.39, -0.01, 6.08], "Ti98": [10.53, 8.63, 0.18], "Ag109": [11.5, 10.42, 8.76]}}]}